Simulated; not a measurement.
{"formula": "MgCo2NiC", "space_group": "P4/mmm", "property": "relaxed structure and formation energy", "method": {"name": "r²SCAN", "program": "dft", "known_error": "On magnetic metals in our tests, it missed measured formation enthalpies by 0.08 eV per atom and volumes by 2% on average. Its competing phases and elements may have used any of our builds. Put on one zero, their energies agreed within 0.13 meV per atom in nine of ten, but about one magnetic run in fifty ended in another state."}, "notes": ["A learned potential took the relaxation's first steps, and DFT finished it. No distortion of lower symmetry was looked for, except any that an order of spins or orbitals brings, so the crystal may be unstable against one.", "The hull is built from a list of measured and predicted phases of these elements, in the same method. Most of those were relaxed by a learned potential and then loosely by DFT, which in a few left the potential's cell as it was.", "In our tests the cohesive energies of 22 transition metals missed by 0.4 eV per atom on average, and a compound carries its elements' errors in proportion.", "The states at the Fermi level are averaged over about 0.1 eV.", "Our list of phases has no other structure of this formula, so none was compared.", "r²SCAN puts the magnetic metals Cr, Fe and Co too low in energy beside many of their compounds, so one that has been made can seem unstable, most of all where that element is among its competing phases. In our tests, the formation energies of CoSb, Co₂P, Zr₂Co, HfCo₂, FeGe, FeSi and Cr₃Si lay about 0.1 to 0.2 eV per atom above measured ones, but those of Pt's alloys with Cr or Fe (CrPt₃, FePt, FePt₃ and Fe₃Pt) lay about as far below.", "r²SCAN can give a metal moments that are too large, or that the real one lacks, and can choose the wrong order."], "structure": {"cell": {"a": 3.786, "c": 3.8}, "sites": [["Mg", "1a", 0, 0, 0], ["Co", "2e", 0, 0.5, 0.5], ["Ni", "1c", 0.5, 0.5, 0], ["C", "1d", 0.5, 0.5, 0.5]], "relaxed_in": "r²SCAN", "before_relaxation": {"source": "a calculated one from the Alexandria database", "space_group": "P4/mmm", "cell": {"a": 3.762, "c": 3.822}, "sites": [["Mg", "1a", 0, 0, 0], ["Co", "2e", 0, 0.5, 0.5], ["Ni", "1c", 0.5, 0.5, 0], ["C", "1d", 0.5, 0.5, 0.5]]}}, "values": {"formation_energy_eV_per_atom": -0.025, "energy_above_hull_meV_per_atom": 37, "cohesive_energy_eV_per_atom": 4.71, "band_gap_eV": 0.0, "states_at_fermi_level_per_eV_per_atom": 0.17, "unenhanced_sommerfeld_coefficient_mJ_per_K2_per_mol_of_atoms": 0.39, "density_g_per_cm3": 6.49, "volume_Å3_per_atom": 10.89, "magnetic_order": "antiferromagnetic", "kind_of_order_is_decided_in_this_method": true, "net_moment_μB_per_formula_unit": 0.0, "dimensions_of_bonding": 3, "is_polar": false, "nearest_neighbours_Å": {"Co–C": 1.89, "Ni–C": 1.9, "Mg–Ni": 2.68}, "neighbours": {"Mg": "4 Ni at 2.68 Å and 8 Co at 2.68 Å [cuboctahedron]", "Co": "2 C at 1.89 Å (180° apart), 4 Co at 2.68 Å, 4 Mg at 2.68 Å and 4 Ni at 2.68 Å", "Ni": "2 C at 1.90 Å (180° apart), 4 Mg at 2.68 Å and 8 Co at 2.68 Å", "C": "4 Co at 1.89 Å and 2 Ni at 1.90 Å [CCo₄Ni₂ octahedron]"}, "shortest_distances_of_other_pairs_Å": {"Mg–Mg": 3.79, "Ni–Ni": 3.79}, "lowest_mixture_of_other_formulas": [{"formula": "Co", "share_of_atoms": 0.4}, {"formula": "Mg2Ni", "space_group": "P6_222", "share_of_atoms": 0.24, "formation_energy_eV_per_atom": -0.123, "structure_is_from": "the Materials Project"}, {"formula": "Mg2Ni6C", "space_group": "Fm-3m", "share_of_atoms": 0.18, "formation_energy_eV_per_atom": -0.18, "structure_is_from": "Alexandria"}, {"formula": "C", "share_of_atoms": 0.18}], "energy_above_that_mixture_meV_per_atom": 37}, "notes_on_the_results": {"notes": ["The formation energy is relative to hcp Mg, ferromagnetic fcc Co (lower in r²SCAN than its usual form), ferromagnetic fcc Ni and graphite.", "It has no gap, as the valence and conduction bands overlap, by at least 0.66 eV."]}, "run_times": {"relaxation_and_ground_state": ["The learned potential PET-OMat, first guess at the structure, which DFT may not use (5 atoms): 10 s on 4 vCPUs (AMD EPYC).", "r²SCAN single point, 11 runs: from 5 s (5 atoms, 864 k-points, light settings) to 24 s (10 atoms, 432 k-points, spin-polarised, light settings) on 4 vCPUs (AMD EPYC), summing to 2.4 min.", "r²SCAN single point, 2 runs (20 atoms, spin-polarised, light settings): 9 s (6×6×6 k-mesh) and 12 s (216 k-points) on 16 vCPUs (AMD EPYC).", "r²SCAN relaxation (5 atoms, 686 k-points, spin-polarised, 5 steps): 18 s on 4 vCPUs (AMD EPYC).", "r²SCAN relaxation, 2 runs (spin-polarised): 7 s (5 atoms, 686 k-points, 5 steps) and 16 s (10 atoms, 7×7×7 k-mesh, 9 steps) on 16 vCPUs (AMD EPYC).", "r²SCAN single point with band energies, 3 runs (5 atoms, 1,458 k-points, spin-polarised): from 10 s (bands at 559 k-points) to 15 s (bands at 1,015 k-points) on 16 vCPUs (AMD EPYC), summing to 39 s.", "r²SCAN single point with band energies, 2 runs (5 atoms, 1,458 k-points, spin-polarised): 15 s (bands at 23 k-points) and 22 s (bands at 35 k-points) on 4 vCPUs (AMD EPYC).", "Together these used 36 vCPU-minutes."]}}